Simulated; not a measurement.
{"formula": "CuCN2", "space_group": "Cmcm", "property": "magnetic ground state among collinear orders", "method": {"name": "r²SCAN+rVV10", "program": "dft", "known_error": "On insulators without a U in our tests, it told rightly whether a magnet has a net moment or is an antiferromagnet in 124 of 135, missed measured ordered moments by 0.4 μB on average, and gave an order to 9 of 22 that really have none. Its competing phases and elements may have used any of our builds. Put on one zero, their energies agreed within 0.13 meV per atom in nine of ten, but about one magnetic run in fifty ended in another state."}, "notes": ["The moments are spins alone, and a site's is that within a sphere whose radius is about 0.4 of its atom's shortest bond.", "Without a U, the gap in r²SCAN+rVV10 of a compound with moments on an open d shell can be several times too narrow."], "caution": "Some of these results are doubtful; see the notes after them.", "structure": {"cell": {"a": 2.965, "b": 6.095, "c": 9.386}, "sites": [["Cu", "4a", 0, 0, 0], ["C", "4c", 0, 0.3885, 0.25], ["N", "8f", 0, 0.3807, 0.1195]], "relaxed_in": "r²SCAN+rVV10", "starting_structure": "a measured one from the Crystallography Open Database"}, "values": {"magnetic_order": "antiferromagnetic", "kind_of_order_is_decided_in_this_method": true, "net_moment_μB_per_formula_unit": 0.0, "site_moments_μB": {"Cu": [0.45, -0.45]}, "list_of_orders": [{"order": "spins opposed in half of the Cu–Cu pairs at 2.95 Å, 3/4 at 3.39 Å and all at 4.68 Å", "energy_meV_per_magnetic_atom": -70}, {"order": "the ground state's order (spins opposed in none of the Cu–Cu pairs at 2.95 Å, all at 3.39 Å and all at 4.68 Å)", "energy_meV_per_magnetic_atom": -70}, {"order": "spins opposed in none of the Cu–Cu pairs at 2.95 Å, none at 3.39 Å and all at 4.68 Å", "energy_meV_per_magnetic_atom": -68}, {"order": "spins opposed in all of the Cu–Cu pairs at 2.95 Å, half at 3.39 Å and all at 4.68 Å", "energy_meV_per_magnetic_atom": -56}, {"order": "no moments", "energy_meV_per_magnetic_atom": 0}]}, "ground_state": {"method": "r²SCAN+rVV10", "program": "dft", "energy_above_hull_meV_per_atom": 288}, "notes_on_the_results": {"notes": ["By their coarse meshes of k-points, the list's energies can be several meV off.", "Spins are parallel out to 2.97 Å, and opposed in all of the Cu–Cu pairs at 3.39 Å and in all at 4.69 Å. The spins form alternating (011) layers, 2.6 Å apart.", "This is the lowest state found from 14 collinear starts. The list's distances and energies, per Cu, are from rougher runs with fewer k-points, on the structure relaxed from parallel spins. With the two compared states relaxed and with the full k-points, this state lies 67 meV per Cu below the state without moments. The order that is lowest in the list has no final run to set against this one, so the pattern of the opposed spins is in doubt. The list leaves out further states, from −10.7 up. In the list, the state at 0 is a metal.", "By our own fit to the orders' energies, the Cu–Cu pairs at 2.95 Å favour opposed spins, yet this order has them parallel. So a non-collinear order, which this search leaves out, may be lower."]}}